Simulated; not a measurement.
{"formula": "AcNpO4(OH)2", "space_group": "P-1", "property": "refractive index and optical absorption", "method": {"name": "r²SCAN with spin–orbit coupling, by independent particles, with the shift that would give HSE06's gap without the coupling, and without excitons, local fields or phonons", "program": "dft", "known_error": "In our tests it missed 15 measured gaps of compounds of Tl, Pb or Bi by 0.4 eV on average, mostly too low, and eight refractive indices were 4% too high."}, "notes": ["Each transition is smeared by 0.1 eV, which limits how well an onset is placed.", "The remaining notes are on the crystal's structure and ground state.", "Where empty 5f levels set the gap, that in r²SCAN can be far narrower than a hybrid functional's, and we haven't tested it against measurement.", "With spin–orbit coupling a gap in r²SCAN is usually too narrow, so it needn't be nearer the real one than the gap without."], "caution": "Some of these results are doubtful; see the notes after them.", "structure": {"cell": {"a": 4.848, "b": 5.799, "c": 5.841, "alpha": 67.05, "beta": 74.42, "gamma": 67.17}, "sites": [["Ac", "1a", 0, 0, 0], ["Np", "1h", 0.5, 0.5, 0.5], ["O", "2i", 0.1078, 0.7324, 0.7235], ["O", "2i", 0.2405, 0.5285, 0.2934], ["O", "2i", 0.4539, 0.1713, 0.7399], ["H", "2i", 0.0662, 0.3115, 0.2787]], "relaxed_in": "r²SCAN", "starting_structure": "a calculated one from the Alexandria database"}, "values": {"refractive_index_at_long_wavelengths": 1.94, "electronic_permittivity": 3.78, "refractive_index_at_589_nm": 2.0, "refractive_index_at_589_nm_by_polarisation": {"at 55° from c": 1.83, "at 27° from a": 2.06, "at 54° from c": 2.1}, "birefringence_at_long_wavelengths": 0.242, "birefringence_at_589_nm": 0.265, "abbe_number": 20, "onset_of_direct_absorption_at_1_per_μm_eV": 3.07, "onset_above_band_gap_eV": 0.11, "onset_of_direct_absorption_at_10_per_μm_eV": 4.37, "direct_absorption_at_589_nm_per_μm": 0, "efficiency_of_an_ideal_solar_cell_0.5_μm_thick_by_direct_absorption_percent": 3.4}, "ground_state": {"method": "r²SCAN", "program": "dft", "energy_above_hull_meV_per_atom": 23, "magnetic_order": "none"}, "notes_on_the_results": {"notes": ["Every transition is moved up by 1.82 eV, which without the coupling would make the least direct gap 3.26 eV, as in HSE06. The coupling narrows r²SCAN's least direct gap by 0.22 eV, to 1.23 eV, which the shift makes 3.04 eV. It narrows r²SCAN's band gap by 0.25 eV, and the same change turns the 3.21 eV in HSE06 into 2.96 eV.", "The polarisations' onsets lie close together: their spread, from where one reaches 1 per μm to where all do, is 0.08 eV.", "Up to 10 eV, the mean ε₂, smoothed by 0.1 eV, has 6 peaks, of which the lowest in energy and the most prominent are 0.75 at 4.0 eV, 2.3 at 4.9 eV, 3.3 at 7.3 eV and 3.2 at 8.8 eV.", "Sunlight (AM1.5G) offers 2.1 mA/cm² above the band gap of 2.96 eV, of which a film 500 nm thick on a mirror, with no reflection at its front, absorbs 1.4 by direct transitions. With only the radiative loss of a perfect absorber with that gap, a film's efficiency would be 3.4%. That is as uncertain as the absorption near the edge.", "Without the coupling, by the same functional and shift, absorption would reach 1 per μm at 3.44 eV, which is 0.23 eV above its band gap of 3.21 eV; the spread between polarisations would be 0.65 eV; the index at 589 nm would be 2.00; the Abbe number would be 23.5; a film's efficiency would be 1.3%.", "With an empty 5f shell, the real absorption can begin far under HSE06's gap. UO₃'s begins about 1 eV under it (Wei et al., Chem. Sci. 16, 6744, 2025), and uranyl salts absorb from 2.5 eV (Skrodzki et al., Sci. Rep. 8, 11629, 2018), though our HSE06 gives UO₂F₂ a gap of 5.0 eV. The shift exceeds the unshifted direct gap with the coupling, so the strength of the absorption near the edge is uncertain. r²SCAN misplaces the f levels of Np, so the transitions from or to them are unreliable.", "HSE06's own gap with the coupling is 2.85 eV, where this spectrum takes 2.96."]}, "run_times": {"this_property": ["r²SCAN single point (10 atoms, 60 k-points): 13 s on 4 vCPUs (Intel Xeon).", "HSE06 single point with band energies (10 atoms, 120 k-points, bands at 6 k-points): 4.8 min on 16 vCPUs (Intel Xeon).", "r²SCAN+SOC single point with band energies (10 atoms, 60 k-points, with a search for the band edges over many further k-points): 3.0 min on 16 vCPUs (Intel Xeon).", "r²SCAN+SOC single point with independent-particle optics (10 atoms, 80 k-points, 2,160-point k-mesh for the optics, 110 empty bands): 24 min on 32 vCPUs (Intel Xeon).", "r²SCAN single point with independent-particle optics (10 atoms, 80 k-points, 2,160-point k-mesh for the optics, 55 empty bands): 2.1 min on 16 vCPUs (Intel Xeon).", "r²SCAN single point with independent-particle optics (10 atoms, 144 k-points, 55 empty bands, k·p interpolation between the k-points): 21 min on 4 vCPUs (Intel Xeon).", "Together these used 17 vCPU-hours."]}}